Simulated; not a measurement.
{"formula": "La6GeAs5", "space_group": "C2/m", "property": "Bader charges", "method": {"name": "r²SCAN+rVV10, with Bader's analysis of the density", "program": "our DFT code", "known_error": "In our tests on over 100 crystals, our DFT code's and VASP's mean charges of an element differed by 0.01 e in the median, and by about 0.3 e at most, in perchlorates, where our DFT code's match a calculation with all the electrons."}, "notes": ["A Bader charge is not an oxidation state: in a salt it's usually smaller, and in an alloy it also counts how the atoms share the space.", "Our own script averages the atoms' charges, and gives any maximum of the density on a bond between two like atoms of a non-metal or metalloid to those atoms.", "Electrons between the atoms, as in an electride, count as an atom's unless the density has a maximum there."], "values": {"mean_charges_e": {"La": 1.63, "Ge": -1.56, "As": -1.65}, "mean_basin_volumes_Å3": {"La": 23.3, "Ge": 36.5, "As": 35.7}}, "structure": {"cell": {"a": 7.577, "b": 13.141, "c": 7.56, "beta": 109.57}, "sites": [["La", "4i", 0.2525, 0, 0.7483], ["La", "8j", 0.2484, 0.3317, 0.7498], ["Ge", "2a", 0, 0, 0], ["As", "2d", 0, 0.5, 0.5], ["As", "4g", 0, 0.3338, 0], ["As", "4h", 0, 0.1672, 0.5]], "relaxed_in": "r²SCAN+rVV10", "starting_structure": "a calculated one from the Alexandria database"}, "ground_state": {"method": "r²SCAN+rVV10", "program": "our DFT code", "energy_above_hull_meV_per_atom": 59, "magnetic_order": "none"}, "run_times": {"this_property": ["Our DFT code, r²SCAN+rVV10 single point with Bader charges (12 atoms, 294 k-points): 26 s on 16 vCPUs (AMD EPYC)."]}}